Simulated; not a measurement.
{"material": "amorphous Zr₀.₇Si₀.₃O₂ on monolayer WSe₂", "family": "amorphous insulators on monolayer channels", "design": {"channel": "WSe2", "host": "Zr", "guest": "Si", "share": 0.3, "nitrogen": 0}, "what": "one periodic stack of amorphous Zr₀.₇Si₀.₃O₂ and monolayer WSe₂, with two interfaces", "formula": "W12Zr28H8O84Se24Si12", "method": "A stack is periodic, with one perfect trigonal prismatic sheet of 12 formula units between the two faces of a film of the insulator. The film was melted and quenched alone by the learned potential PET-MAD, with every mass set to 25 u, and four hydrogens on each face, which extra anions balance (two H₂O in an oxide). Restraints kept it within 21 Å, the anions apart, and each hydrogen on an anion near its face. That potential, with D3's dispersion, laid the sheet on the film and set the stack's height. Then r²SCAN+rVV10 relaxed its atoms for up to about eight steps at Γ, and r²SCAN at one other k-point lined up the sheet and the film's middle by the potentials at their atoms. The insulator's edges are medians over 6 cells of the glass alone, which PET-MAD quenched and r²SCAN relaxed. They are from PBE0 with 1/ε∞ of exact exchange, in one snapshot of PET-MAD's zero-point and 300 K vibrations. The sheet is cut from the 2H crystal, as r²SCAN+rVV10 relaxes that. Its edges are the free sheet's in HSE06, each moved as spin–orbit coupling moves r²SCAN's. The code is our DFT code, but for the crystal, the spin–orbit shifts and the glass's ε∞, which are VASP's.", "check_against_measurements": {"summary": "This method failed its check, against 20 barriers for holes by photoemission on MoS₂ and WS₂ of one or more layers. A change of insulator was 1.31 eV off (root mean square), where 0.5 was allowed and predicting no change gives 1.28. The values were 1.0 eV off, and the worst, one each of TiO₂ and ZnO, 2.5 eV. Three changes of channel on silica were 0.95 eV off, against 0.57. Six conduction edges by internal photoemission were from 0.4 eV too low to 1.4 eV too high. These figures are from before hydrogen was tethered to the anions in the melt. The channel's gap, which the barrier for electrons subtracts, is unchecked, as are the density, the permittivity and the bonds.", "properties": {}}, "caveats": ["The barriers rest on the dipoles of the film's faces, which the potential and the assumed amount of hydrogen set, and the standard errors leave that out. The potential feels no long-range field, and nothing keeps a film unpolarised. So a stack's barriers are for the film's middle, between faces whose own can differ by 2 eV. An insulator that is grown on a sheet may meet it quite differently, and its screening of the sheet's gap isn't included.", "A stack has a gap if r²SCAN gives it over 0.3 eV at its one k-point. The others are averaged in, and the mean is unsound if they are the majority.", "By our own rule, a cell is partly crystallised if its cations' strongest Bragg peak is over half a perfect crystal's. Glassy ones have 0.15 to 0.4 of it, and some lie between.", "The hybrid's gaps of these glasses can miss those of real films by about 2 eV either way. Silica's is 9.9 eV against a measured 8.9 (Afanas'ev and Stesmans, 2000).", "The quick quench leaves defects in some films, such as molecules of water, or silicon with under four anions."], "this_stack": {"electron_barrier_ev": 1.254, "hole_barrier_ev": 3.21, "r2scan_gap_at_one_k_point_ev": 2.291}, "mean_of_all_stacks": {"electron_barrier_ev": 1.121, "hole_barrier_ev": 3.341, "percent_with_a_gap": 100.0}, "partly_crystallised": false, "strongest_bragg_peak_of_the_cations": 0.277, "closest_pair_across_without_hydrogen": {"atoms": "Se–O", "angstrom": 3.1}, "hydrogens_on_no_anion": 0, "oxygens_with_two_or_more_hydrogens": 1, "silicons_with_under_four_anions": 0, "quench_ps": 14.4, "structure_from_learned_potential": {"lattice_angstrom": [[11.424, 0.0, 0.0], [-5.712, 9.894, 0.0], [0.0, 0.0, 27.32]], "sites_fractional": [["W", 0.1538, 0.6619, 0.057], ["Se", 0.8208, 0.329, 0.9958], ["Se", 0.8205, 0.3275, 0.1177], ["W", 0.3204, 0.9952, 0.0571], ["Se", 0.9854, 0.6627, 0.9977], ["Se", 0.9872, 0.6616, 0.1181], ["W", 0.1541, 0.1618, 0.057], ["Se", 0.821, 0.8285, 0.9963], ["Se", 0.8185, 0.8281, 0.1181], ["W", 0.32, 0.4933, 0.0561], ["Se", 0.9875, 0.1612, 0.9959], ["Se", 0.987, 0.1621, 0.1177], ["W", 0.4868, 0.8282, 0.0564], ["Se", 0.154, 0.4948, 0.9958], ["Se", 0.1543, 0.4949, 0.1173], ["W", 0.4868, 0.3276, 0.0567], ["Se", 0.1534, 0.9948, 0.9965], ["Se", 0.1545, 0.9959, 0.1183], ["W", 0.6533, 0.6609, 0.0567], ["Se", 0.3205, 0.3269, 0.9954], ["Se", 0.3208, 0.3286, 0.1177], ["W", 0.8205, 0.9953, 0.0569], ["Se", 0.4874, 0.6614, 0.9955], ["Se", 0.4852, 0.6602, 0.1164], ["W", 0.6538, 0.1617, 0.0566], ["Se", 0.3199, 0.8286, 0.9961], ["Se", 0.3209, 0.828, 0.1177], ["W", 0.8192, 0.4941, 0.0574], ["Se", 0.4866, 0.1609, 0.9957], ["Se", 0.4876, 0.1616, 0.1178], ["W", 0.987, 0.8296, 0.0578], ["Se", 0.6538, 0.4945, 0.996], ["Se", 0.6525, 0.4946, 0.1179], ["W", 0.987, 0.328, 0.0566], ["Se", 0.6541, 0.9949, 0.9957], ["Se", 0.6529, 0.9944, 0.1173], ["O", 0.0145, 0.4411, 0.8253], ["O", 0.0713, 0.381, 0.586], ["O", 0.8537, 0.1749, 0.5398], ["O", 0.6603, 0.7066, 0.5236], ["O", 0.21, 0.9366, 0.6939], ["O", 0.3606, 0.5234, 0.4127], ["Zr", 0.5467, 0.76, 0.2863], ["Zr", 0.8366, 0.7674, 0.6123], ["Zr", 0.1306, 0.1351, 0.3816], ["Zr", 0.8455, 0.0118, 0.8016], ["Zr", 0.7742, 0.8101, 0.3684], ["O", 0.0923, 0.0738, 0.6535], ["O", 0.9383, 0.4512, 0.5304], ["Si", 0.5263, 0.6079, 0.7429], ["O", 0.8845, 0.4782, 0.3887], ["O", 0.9477, 0.6911, 0.8282], ["Zr", 0.04, 0.6556, 0.5421], ["O", 0.3271, 0.7268, 0.2882], ["O", 0.4164, 0.7452, 0.874], ["O", 0.6688, 0.5748, 0.6183], ["O", 0.6831, 0.9342, 0.8546], ["Zr", 0.2925, 0.2447, 0.508], ["O", 0.5718, 0.0807, 0.5046], ["Zr", 0.8566, 0.3462, 0.6006], ["Zr", 0.9852, 0.5738, 0.7861], ["Zr", 0.1146, 0.7348, 0.6525], ["O", 0.3951, 0.0366, 0.6053], ["Zr", 0.1183, 0.9206, 0.4689], ["Zr", 0.0945, 0.0177, 0.7238], ["O", 0.6796, 0.3537, 0.5698], ["O", 0.4317, 0.562, 0.3038], ["O", 0.9001, 0.1779, 0.6407], ["O", 0.5766, 0.7822, 0.2147], ["Zr", 0.4085, 0.9452, 0.5428], ["O", 0.5459, 0.3847, 0.6817], ["O", 0.667, 0.0626, 0.3992], ["Si", 0.5869, 0.0203, 0.7214], ["O", 0.3215, 0.933, 0.4685], ["O", 0.9057, 0.2791, 0.4495], ["Si", 0.0846, 0.3488, 0.8144], ["O", 0.8594, 0.9322, 0.5609], ["O", 0.3978, 0.258, 0.6107], ["O", 0.7124, 0.8349, 0.633], ["O", 0.4616, 0.1402, 0.4026], ["O", 0.1362, 0.3719, 0.7571], ["O", 0.4001, 0.4608, 0.7593], ["O", 0.1587, 0.5026, 0.3412], ["O", 0.4786, 0.4638, 0.5427], ["Si", 0.767, 0.5098, 0.4069], ["O", 0.26, 0.3715, 0.6741], ["O", 0.3859, 0.9614, 0.8194], ["O", 0.7505, 0.4975, 0.4663], ["O", 0.7658, 0.379, 0.6577], ["O", 0.0555, 0.7304, 0.4768], ["O", 0.1227, 0.9189, 0.7867], ["Zr", 0.5618, 0.2262, 0.6394], ["O", 0.6177, 0.398, 0.3862], ["O", 0.8196, 0.4708, 0.7524], ["Si", 0.798, 0.863, 0.5078], ["O", 0.4048, 0.6384, 0.4987], ["O", 0.2258, 0.382, 0.4955], ["O", 0.6674, 0.6118, 0.742], ["Si", 0.4738, 0.2871, 0.4081], ["O", 0.2227, 0.6968, 0.8027], ["O", 0.1251, 0.8926, 0.8825], ["O", 0.7292, 0.9348, 0.4789], ["Si", 0.2917, 0.5236, 0.4626], ["O", 0.9508, 0.9801, 0.3708], ["O", 0.2217, 0.2007, 0.7459], ["Zr", 0.0272, 0.4278, 0.396], ["O", 0.2022, 0.9681, 0.3982], ["O", 0.1125, 0.6442, 0.9056], ["Zr", 0.0951, 0.2534, 0.6282], ["O", 0.2419, 0.0429, 0.5298], ["Zr", 0.7273, 0.1056, 0.4687], ["O", 0.0904, 0.6846, 0.727], ["Si", 0.2595, 0.3543, 0.7347], ["O", 0.4052, 0.8954, 0.3822], ["O", 0.6791, 0.1564, 0.6088], ["O", 0.2118, 0.4207, 0.8516], ["O", 0.1583, 0.1312, 0.4574], ["O", 0.8598, 0.6603, 0.554], ["O", 0.7936, 0.656, 0.3892], ["O", 0.0748, 0.8483, 0.6006], ["O", 0.9126, 0.9817, 0.7403], ["O", 0.5947, 0.8101, 0.3771], ["O", 0.5281, 0.7224, 0.7782], ["O", 0.5358, 0.8879, 0.5792], ["Zr", 0.2298, 0.6039, 0.8635], ["O", 0.9217, 0.9123, 0.839], ["Zr", 0.2551, 0.8577, 0.7559], ["Zr", 0.6847, 0.4979, 0.5317], ["O", 0.0965, 0.2872, 0.3909], ["O", 0.2373, 0.7656, 0.5562], ["Zr", 0.7442, 0.0171, 0.6032], ["O", 0.4477, 0.621, 0.5935], ["O", 0.9035, 0.7154, 0.6729], ["O", 0.5698, 0.9417, 0.3085], ["O", 0.9139, 0.8624, 0.4755], ["O", 0.1872, 0.2329, 0.3095], ["O", 0.6203, 0.9579, 0.6739], ["O", 0.002, 0.5659, 0.6171], ["O", 0.4423, 0.8904, 0.7413], ["O", 0.678, 0.0287, 0.7699], ["Zr", 0.4772, 0.7719, 0.6441], ["Si", 0.3523, 0.9832, 0.4119], ["Si", 0.5622, 0.9343, 0.3674], ["O", 0.4588, 0.3087, 0.4669], ["O", 0.2986, 0.7488, 0.6583], ["Zr", 0.4678, 0.4577, 0.6325], ["Zr", 0.2225, 0.055, 0.6039], ["O", 0.9773, 0.1927, 0.8229], ["O", 0.1677, 0.2004, 0.5709], ["Si", 0.0223, 0.853, 0.8359], ["Zr", 0.0208, 0.3379, 0.5117], ["Zr", 0.2942, 0.4338, 0.3465], ["O", 0.3487, 0.2864, 0.3789], ["Zr", 0.5024, 0.8572, 0.8146], ["O", 0.5588, 0.1384, 0.7052], ["O", 0.4857, 0.6207, 0.6858], ["Si", 0.4977, 0.6181, 0.5382], ["O", 0.7301, 0.7824, 0.3004], ["Zr", 0.7463, 0.5269, 0.6972], ["O", 0.1478, 0.5235, 0.4566], ["H", 0.331, 0.8049, 0.3034], ["H", 0.2566, 0.6469, 0.3059], ["H", 0.1133, 0.2129, 0.2878], ["H", 0.6618, 0.7974, 0.2025], ["H", 0.3373, 0.9638, 0.848], ["H", 0.1213, 0.8132, 0.8974], ["H", 0.0192, 0.5816, 0.9126], ["H", 0.6783, 0.88, 0.8823]]}, "structure_after_r2scan": {"lattice_angstrom": [[11.424, 0.0, 0.0], [-5.712, 9.894, 0.0], [0.0, 0.0, 27.32]], "sites_fractional": [["W", 0.113, 0.6471, 0.0564], ["Se", 0.7791, 0.3137, 0.9953], ["Se", 0.7789, 0.313, 0.1176], ["W", 0.2791, 0.9803, 0.0568], ["Se", 0.9448, 0.647, 0.9961], ["Se", 0.9461, 0.6468, 0.1176], ["W", 0.1123, 0.1468, 0.0568], ["Se", 0.779, 0.8135, 0.9954], ["Se", 0.7793, 0.8136, 0.1172], ["W", 0.2795, 0.4793, 0.0564], ["Se", 0.9458, 0.1465, 0.9953], ["Se", 0.9452, 0.1467, 0.1177], ["W", 0.4459, 0.8132, 0.0566], ["Se", 0.1131, 0.4794, 0.9957], ["Se", 0.1127, 0.4799, 0.1174], ["W", 0.4457, 0.3134, 0.0566], ["Se", 0.1126, 0.9809, 0.9957], ["Se", 0.1126, 0.9804, 0.118], ["W", 0.6118, 0.6462, 0.0565], ["Se", 0.2789, 0.3125, 0.9953], ["Se", 0.2793, 0.3134, 0.1179], ["W", 0.7786, 0.9804, 0.0564], ["Se", 0.4457, 0.6464, 0.9952], ["Se", 0.4446, 0.6457, 0.1175], ["W", 0.6125, 0.1466, 0.0563], ["Se", 0.28, 0.8146, 0.9957], ["Se", 0.2793, 0.8132, 0.1178], ["W", 0.7785, 0.4797, 0.0567], ["Se", 0.4453, 0.1465, 0.9954], ["Se", 0.4463, 0.1469, 0.1177], ["W", 0.9463, 0.8143, 0.0567], ["Se", 0.6121, 0.4798, 0.9954], ["Se", 0.6121, 0.4801, 0.1178], ["W", 0.9454, 0.3129, 0.0565], ["Se", 0.612, 0.9796, 0.9951], ["Se", 0.612, 0.9802, 0.1177], ["O", 0.0249, 0.4452, 0.8241], ["O", 0.082, 0.3831, 0.5867], ["O", 0.8651, 0.1821, 0.54], ["O", 0.6746, 0.7115, 0.5237], ["O", 0.2215, 0.9391, 0.6956], ["O", 0.3731, 0.5233, 0.4127], ["Zr", 0.5633, 0.7636, 0.2853], ["Zr", 0.8488, 0.7757, 0.6132], ["Zr", 0.1406, 0.1414, 0.3802], ["Zr", 0.8556, 0.0163, 0.8025], ["Zr", 0.785, 0.8135, 0.3718], ["O", 0.0949, 0.0673, 0.6513], ["O", 0.9539, 0.4621, 0.532], ["Si", 0.5338, 0.6083, 0.7424], ["O", 0.8946, 0.4811, 0.3892], ["O", 0.9547, 0.6997, 0.8291], ["Zr", 0.0582, 0.6673, 0.5449], ["O", 0.3439, 0.7324, 0.2866], ["O", 0.4244, 0.7486, 0.8747], ["O", 0.6824, 0.583, 0.6193], ["O", 0.6922, 0.9344, 0.8545], ["Zr", 0.3018, 0.2459, 0.507], ["O", 0.5836, 0.0887, 0.5046], ["Zr", 0.8692, 0.3531, 0.6019], ["Zr", 0.994, 0.5812, 0.7885], ["Zr", 0.1271, 0.7374, 0.6563], ["O", 0.4056, 0.0388, 0.6048], ["Zr", 0.1274, 0.9229, 0.4668], ["Zr", 0.0973, 0.0133, 0.7224], ["O", 0.6959, 0.3632, 0.5717], ["O", 0.4482, 0.5661, 0.3038], ["O", 0.91, 0.179, 0.6404], ["O", 0.5892, 0.7832, 0.2144], ["Zr", 0.4198, 0.9498, 0.5416], ["O", 0.5589, 0.3902, 0.681], ["O", 0.6783, 0.0655, 0.4004], ["Si", 0.5948, 0.0216, 0.7219], ["O", 0.3332, 0.939, 0.4674], ["O", 0.9185, 0.2873, 0.4505], ["Si", 0.0969, 0.3551, 0.8131], ["O", 0.8752, 0.9379, 0.5608], ["O", 0.4088, 0.2606, 0.6112], ["O", 0.7203, 0.8393, 0.6313], ["O", 0.4713, 0.1411, 0.4001], ["O", 0.1492, 0.3779, 0.7558], ["O", 0.4112, 0.4575, 0.7577], ["O", 0.1738, 0.5094, 0.3415], ["O", 0.4946, 0.4684, 0.5423], ["Si", 0.7765, 0.511, 0.4078], ["O", 0.2711, 0.3724, 0.6728], ["O", 0.401, 0.9694, 0.8209], ["O", 0.7596, 0.4979, 0.4672], ["O", 0.7773, 0.3818, 0.6596], ["O", 0.0651, 0.7349, 0.4789], ["O", 0.1311, 0.9264, 0.7876], ["Zr", 0.5731, 0.2294, 0.6404], ["O", 0.6282, 0.3997, 0.3861], ["O", 0.8321, 0.4812, 0.7524], ["Si", 0.8104, 0.8688, 0.508], ["O", 0.4191, 0.6414, 0.498], ["O", 0.2372, 0.3855, 0.4958], ["O", 0.6776, 0.6172, 0.7411], ["Si", 0.4828, 0.2875, 0.4067], ["O", 0.2323, 0.7043, 0.8055], ["O", 0.1393, 0.899, 0.8828], ["O", 0.7385, 0.9411, 0.4816], ["Si", 0.3043, 0.5264, 0.4624], ["O", 0.9624, 0.9835, 0.3716], ["O", 0.2249, 0.1981, 0.7434], ["Zr", 0.0396, 0.4332, 0.3957], ["O", 0.2115, 0.9658, 0.3967], ["O", 0.1138, 0.6471, 0.9042], ["Zr", 0.1045, 0.2526, 0.6278], ["O", 0.2492, 0.0425, 0.5292], ["Zr", 0.7404, 0.1136, 0.4695], ["O", 0.1028, 0.6916, 0.73], ["Si", 0.2685, 0.354, 0.7334], ["O", 0.4168, 0.8964, 0.3816], ["O", 0.6901, 0.1618, 0.609], ["O", 0.2243, 0.4284, 0.8502], ["O", 0.1699, 0.1337, 0.456], ["O", 0.8744, 0.6708, 0.5552], ["O", 0.8047, 0.6582, 0.3909], ["O", 0.0958, 0.8471, 0.6003], ["O", 0.9178, 0.9793, 0.7411], ["O", 0.6052, 0.8114, 0.3814], ["O", 0.5312, 0.7195, 0.7784], ["O", 0.5473, 0.8936, 0.5786], ["Zr", 0.2371, 0.607, 0.8661], ["O", 0.9345, 0.9227, 0.8414], ["Zr", 0.2663, 0.8664, 0.7597], ["Zr", 0.7017, 0.507, 0.5331], ["O", 0.1066, 0.2917, 0.3919], ["O", 0.2574, 0.7654, 0.5521], ["Zr", 0.7537, 0.0229, 0.6019], ["O", 0.4611, 0.6244, 0.593], ["O", 0.9185, 0.728, 0.6742], ["O", 0.5889, 0.9442, 0.31], ["O", 0.922, 0.8674, 0.4733], ["O", 0.1953, 0.2414, 0.3086], ["O", 0.6277, 0.9603, 0.6739], ["O", 0.0127, 0.5701, 0.6193], ["O", 0.4499, 0.8924, 0.742], ["O", 0.6867, 0.0301, 0.7699], ["Zr", 0.4885, 0.7753, 0.6434], ["Si", 0.3626, 0.9844, 0.4104], ["Si", 0.575, 0.9354, 0.3688], ["O", 0.4649, 0.3059, 0.4652], ["O", 0.3086, 0.7492, 0.6573], ["Zr", 0.4785, 0.4603, 0.6322], ["Zr", 0.2341, 0.0565, 0.6032], ["O", 0.9901, 0.1986, 0.8214], ["O", 0.1812, 0.2039, 0.5705], ["Si", 0.0334, 0.8616, 0.8374], ["Zr", 0.0338, 0.348, 0.5125], ["Zr", 0.3079, 0.4399, 0.3456], ["O", 0.3588, 0.2878, 0.377], ["Zr", 0.5106, 0.8573, 0.8155], ["O", 0.5673, 0.1406, 0.7059], ["O", 0.4937, 0.6222, 0.6853], ["Si", 0.5117, 0.622, 0.5379], ["O", 0.743, 0.7858, 0.3036], ["Zr", 0.7594, 0.5347, 0.6968], ["O", 0.1618, 0.5287, 0.4562], ["H", 0.3481, 0.8119, 0.3007], ["H", 0.2719, 0.6541, 0.3044], ["H", 0.1252, 0.2244, 0.2854], ["H", 0.6679, 0.7956, 0.1969], ["H", 0.3574, 0.9758, 0.8504], ["H", 0.1329, 0.8181, 0.8976], ["H", 0.021, 0.5902, 0.9138], ["H", 0.6914, 0.8841, 0.883]]}, "definitions": "The barrier for holes is the channel's valence edge less the insulator's, and that for electrons is the insulator's conduction edge less the channel's. By our own rule, the glass's valence edge passes over one filled level for every 20 anions, which in oxides usually puts it 0.2 to 0.7 eV under the highest, and with nitrogen can put it further. Its conduction edge passes over up to as many empty levels that are spread over fewer than ten atoms.", "run_times": ["r²SCAN and HSE06 on the channel in our DFT code, 2 runs (3 to 12 atoms): 24 to 45 s each on 16 vCPUs (AMD EPYC, Intel Xeon).", "melt, quench and vibrations of the glass with PET-MAD, 6 runs (102 atoms): 1,764 to 1,959 s each on 4 vCPUs (AMD EPYC).", "r²SCAN relaxation of the glass in our DFT code, 6 runs (102 atoms): 129 to 312 s each on 16 vCPUs (AMD EPYC, Intel Xeon).", "levels of the glass in our DFT code, once with HSE06 and twice with dielectric-dependent PBE0, 6 runs (102 atoms): 191 to 314 s each on 16 vCPUs (AMD EPYC, Intel Xeon).", "melt and quench of the film with PET-MAD, 16 runs (132 atoms): 923 to 4,598 s each on 4 vCPUs (AMD EPYC, Intel Xeon).", "relaxation of the sheet on the film with PET-MAD and D3, 16 runs (168 atoms): 529 to 908 s each on 4 vCPUs (AMD EPYC).", "r²SCAN+rVV10 relaxation of the stack in our DFT code, 16 runs (168 atoms): 75 to 250 s each on 16 vCPUs (AMD EPYC, Intel Xeon)."]}